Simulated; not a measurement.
{"formula": "Na2AuSb", "space_group": "Cmcm", "property": "refractive index and optical absorption", "method": {"name": "r²SCAN+rVV10 by independent particles, moved to HSE06's gap, without excitons, local fields, phonons or spin–orbit coupling", "program": "dft", "known_error": "In our tests on 54 crystals with direct gaps over 1.2 eV, it missed the refractive index measured below the gap by 3% on average, while Abbe numbers were about a quarter too high, and absorption near the edge was often only half the measured."}, "notes": ["If p, d or f levels of Au and Sb form a band edge, spin–orbit coupling mixes them, which can brighten a weak or forbidden transition, though not one that parity forbids, and can shrink the spread between polarisations.", "Coordinates of k are in the reciprocal axes of the conventional cell.", "The remaining notes are on the crystal's structure and ground state.", "Without spin–orbit coupling, a narrow gap in r²SCAN+rVV10 of a compound of Sb, Te, Hg or Tl can be too wide as well as too narrow.", "With spin–orbit coupling a gap in r²SCAN+rVV10 is usually too narrow, so it needn't be nearer the real one than the gap without."], "caution": "Some of these results are doubtful; see the notes after them.", "values": {"refractive_index_at_long_wavelengths": 3.78, "electronic_permittivity": 14.3, "refractive_index_at_589_nm": 4.19, "refractive_index_at_589_nm_by_polarisation": {"along a": 3.21, "along b": 5.73, "along c": 3.3}, "birefringence_at_long_wavelengths": 1.696, "birefringence_at_589_nm": 2.511, "abbe_number": null, "onset_of_direct_absorption_at_1_per_μm_eV": 1.02, "onset_above_band_gap_eV": 0.36, "onset_of_direct_absorption_at_10_per_μm_eV": 1.13, "direct_absorption_at_589_nm_per_μm": 34, "efficiency_of_an_ideal_solar_cell_0.5_μm_thick_by_direct_absorption_percent": 18.2}, "structure": {"cell": {"a": 9.181, "b": 7.519, "c": 5.82}, "sites": [["Na", "8g", 0.1784, 0.3365, 0.25], ["Au", "4a", 0, 0, 0], ["Sb", "4c", 0, 0.7019, 0.25]], "relaxed_in": "r²SCAN+rVV10", "starting_structure": "a measured one from the Crystallography Open Database"}, "ground_state": {"method": "r²SCAN+rVV10", "program": "dft", "energy_above_hull_meV_per_atom": 0, "magnetic_order": "none"}, "notes_on_the_results": {"notes": ["Every transition is moved up by 0.16 eV, which makes the least direct gap 0.72 eV, as in HSE06. The band gap in HSE06 is 0.66 eV, and without phonons nothing is absorbed between the two.", "The transition across r²SCAN+rVV10's least direct gap, at the zone-boundary point k = (1, 0, 0), is weak: its Kane energy 2|p|²/m is 0.82 eV, as a mean over polarisations (2.5 along a, 0.00 along b and 0.00 along c). The first transition at that point whose mean Kane energy is 1 eV or more lies 0.48 eV higher.", "Some polarisation reaches 1 per μm at 0.75 eV, and at 1.35 eV all of them do, a spread of 0.60 eV. By axis, it is first reached at 0.75 eV along a, 1.35 eV along b and 1.02 eV along c.", "Up to 8 eV, the mean ε₂, smoothed, has peaks of 16 at 1.3 eV and 16 at 2.7 eV.", "Light of 589 nm lies above the direct gap, so the index there is the real part of a complex one, which we haven't tested and which can change fast with the wavelength. The mean index doesn't rise from 656 nm to 486, where it is 3.84 and 3.55, so it has no Abbe number.", "Sunlight (AM1.5G) offers 61.1 mA/cm² above the band gap of 0.66 eV, of which a film 500 nm thick on a mirror, with no reflection at its front, absorbs 51.4 by direct transitions. With only the radiative loss of a perfect absorber with that gap, a film's efficiency would be 18.2%.", "Spin–orbit coupling, which is left out, narrows the least direct gap by 0.11 eV, and may move the onsets by as much.", "The onsets share the error of HSE06's gap. In our tests on 27 semiconductors to which it gave under 1 eV, HSE06 missed the measured gap by 0.2 eV on average."]}, "run_times": {"this_property": ["HSE06 single point with band energies (8 atoms, 105 k-points, bands at 8 k-points): 22 s on 16 vCPUs (AMD EPYC).", "r²SCAN+rVV10 single point with independent-particle optics, 2 runs (8 atoms, 150 k-points): 17 s (1 k-point for the optics, 13 empty bands) and 8.1 min (38 empty bands) on 4 vCPUs (AMD EPYC).", "Together these used 39 vCPU-minutes."]}}